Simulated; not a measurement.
{"formula": "Ce3Cu4Sn4", "space_group": "Immm", "property": "magnetic ground state among collinear orders", "method": {"name": "r²SCAN", "program": "dft", "known_error": "On compounds of Ce, Yb and the actinides in our tests, it told rightly whether a magnet has a net moment or is an antiferromagnet in 29 of 41, and gave moments to 30 of 43 that have no magnetic order."}, "notes": ["The moments are spins alone, and a site's is that within a sphere whose radius is about 0.4 of its atom's shortest bond.", "A label such as Ce1 counts that element's sites, in the structure's order.", "The values with spin–orbit coupling rest on a further run, with no atom moved and the spins started along c. All the others leave it out. A small change in Ce's spin doesn't show that the coupling matters little.", "r²SCAN leaves the 4f electron of trivalent Ce at the Fermi level, which can make an insulator a metal. A partly filled 4f shell has several states in r²SCAN, and a calculation can end in one that is up to 0.1 eV per atom above the lowest.", "r²SCAN can give a metal moments that are too large, or that the real one lacks, and can choose the wrong order.", "The moment on Ce is the spin alone, without the orbital moment, which opposes the spin and is usually larger."], "caution": "Some of these results are doubtful; see the notes after them.", "structure": {"cell": {"a": 4.618, "b": 6.99, "c": 15.083}, "sites": [["Ce", "2a", 0, 0, 0], ["Ce", "4j", 0.5, 0, 0.3651], ["Cu", "8l", 0, 0.3191, 0.3333], ["Sn", "4h", 0, 0.1998, 0.5], ["Sn", "4i", 0, 0, 0.2166]], "relaxed_in": "r²SCAN", "starting_structure": "a calculated one from the Materials Project"}, "values": {"magnetic_order": "antiferromagnetic", "kind_of_order_is_decided_in_this_method": false, "net_moment_μB_per_formula_unit": 0.0, "site_moments_μB": {"Ce1": [0.95, -0.95], "Ce2": [0.97, -0.97]}, "with_spin_orbit": {"sizes_of_spin_moments_μB": {"Ce": 0.95}}, "without_it_on_the_same_k_points": {"sizes_of_spin_moments_μB": {"Ce": 0.97}}, "list_of_orders_from_another_structure_or_filling": [{"order": "the ground state's order (spins opposed in half of the Ce1–Ce2 pairs at 4.05 Å, all of the Ce2–Ce2 pairs at 4.10 Å, all of the Ce1–Ce1 pairs at 4.62 Å and all at 7.00 Å)", "energy_meV_per_magnetic_atom": -69}, {"order": "spins opposed in none of the Ce1–Ce2 pairs at 4.05 Å, none of the Ce2–Ce2 pairs at 4.10 Å, all of the Ce1–Ce1 pairs at 4.62 Å and none at 7.00 Å", "energy_meV_per_magnetic_atom": -63}, {"order": "spins opposed in half of the Ce1–Ce2 pairs at 4.05 Å, none of the Ce2–Ce2 pairs at 4.10 Å, all of the Ce1–Ce1 pairs at 4.62 Å and all at 7.00 Å", "energy_meV_per_magnetic_atom": -57}, {"order": "spins opposed in all of the Ce1–Ce2 pairs at 4.05 Å, none of the Ce2–Ce2 pairs at 4.10 Å, all of the Ce1–Ce1 pairs at 4.62 Å and none at 7.00 Å", "energy_meV_per_magnetic_atom": -18.4}, {"order": "parallel spins", "energy_meV_per_magnetic_atom": 0}]}, "ground_state": {"method": "r²SCAN", "program": "dft", "energy_above_hull_meV_per_atom": 0}, "notes_on_the_results": {"notes": ["By their coarse meshes of k-points, the list's energies can be several meV off.", "The magnetic order is undecided, since the lowest states are too close to rank with confidence. One of them has a net moment of 3.0 μB per formula unit, and the values are for another. Spins are opposed in half of the Ce1–Ce2 pairs at 4.04 Å and in all of the Ce2–Ce2 pairs at 4.07 Å.", "This is the lowest state found from 13 collinear starts. The list's distances and energies, per Ce, are from rougher runs with fewer k-points, on the structure to which parallel spins first relaxed. With the two compared states relaxed and with the full k-points, this state lies 3.3 meV per Ce below parallel spins. The list leaves out further states, from −51 up.", "Parallel spins gain 39 meV per Ce by a distortion that changes the crystal's symmetry, to which an opposed order led, and the comparison allows for that. Much of that gain may come from another filling of the f orbitals, and not from the atoms' moves.", "In its magnetic order, a distortion shifts atoms by up to 0.01 Å, which is averaged out in the structure that is given.", "The list is from before parallel spins gained 39 meV per Ce, so its differences hold much of that gain, and aren't couplings of the spins."]}}